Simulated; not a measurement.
{"series": "Ions by the loss of iPr from M(iPr)Cl3, in the gas", "what_changes": "the central atom, M", "about": "These values are gathered from the members' own records, and the series may have further members that aren't given here. A pair of members is compared in the methods that have both. The methods disagree on it if two put it in opposite orders, each by more than any stated margin, and it's otherwise too close to tell if one is within that margin. Signs are counted likewise. A percentage is null where the mean size is within the margin. Agreement between methods doesn't show that they're right.", "quantities": [{"quantity": "the threshold at 0 K of dissociative attachment, with the electron on what is lost, in eV", "methods_and_checks": ["A threshold is the least energy that an electron has to bring for the parts at rest, with no barrier or resonance calculated, and a negative one means that the step gives out energy. Single points in PySCF, in a triple-zeta basis with diffuse functions (quadruple zeta for CCSD(T)), on ωB97X-D3(BJ) structures, with a shared spin–orbit shift and, unless the value is vertical, zero-point energy. A member may never have been made. Each ion has the lowest form that any start reached. Other isomers weren't searched for, and may lie lower. Thresholds of attachment aren't checked against measurements."], "members": [{"member": "e⁻ + Ti(iPr)Cl3 → TiCl3 + iPr⁻", "ωB97M-V": 2.17, "PBE0-D3(BJ)": 2.33, "r²SCAN-D4": 2.47, "B2GP-PLYP-D3(BJ)": 2.53, "CCSD(T)": 2.5}, {"member": "e⁻ + Zr(iPr)Cl3 → ZrCl3 + iPr⁻", "ωB97M-V": 2.94, "PBE0-D3(BJ)": 3.0, "r²SCAN-D4": 2.91, "B2GP-PLYP-D3(BJ)": 3.09, "CCSD(T)": 2.98}, {"member": "e⁻ + Hf(iPr)Cl3 → HfCl3 + iPr⁻", "ωB97M-V": 3.33, "PBE0-D3(BJ)": 3.34, "r²SCAN-D4": 3.23, "B2GP-PLYP-D3(BJ)": 3.42, "CCSD(T)": 3.27}, {"member": "e⁻ + V(iPr)Cl3 → VCl3 + iPr⁻", "note": "In the reference determinant of B2GP-PLYP-D3(BJ), V(iPr)Cl3 is a mixture of spins (⟨S²⟩ is 1.06, against 0.75 for a pure doublet), which makes B2GP-PLYP-D3(BJ) less sure.", "ωB97M-V": 1.83, "PBE0-D3(BJ)": 1.98, "r²SCAN-D4": 2.19, "B2GP-PLYP-D3(BJ)": 1.88, "CCSD(T)": 2.14}, {"member": "e⁻ + Si(iPr)Cl3 → SiCl3 + iPr⁻", "ωB97M-V": 4.08, "PBE0-D3(BJ)": 3.94, "r²SCAN-D4": 3.76, "B2GP-PLYP-D3(BJ)": 4.03, "CCSD(T)": 4.03}, {"member": "e⁻ + Ge(iPr)Cl3 → GeCl3 + iPr⁻", "ωB97M-V": 3.43, "PBE0-D3(BJ)": 3.42, "r²SCAN-D4": 3.24, "B2GP-PLYP-D3(BJ)": 3.54, "CCSD(T)": 3.52}], "agreement": {"margin": 0.05, "all methods": {"on_each_member's_sign": {"agree": 6, "disagree": 0}, "on_each_pair's_order": {"agree": 14, "disagree": 0, "too_close_to_tell": 1}}, "PBE0-D3(BJ) against ωB97M-V": {"on_each_member's_sign": {"agree": 6, "disagree": 0}, "on_each_pair's_order": {"agree": 15, "disagree": 0}, "mean_difference": 0.0383, "mean_absolute_difference_as_percent_of_the_mean_size": 3.0, "mean_absolute_difference_in_changes_between_members_as_percent_of_their_mean_size": 13.2}, "r²SCAN-D4 against ωB97M-V": {"on_each_member's_sign": {"agree": 6, "disagree": 0}, "on_each_pair's_order": {"agree": 14, "disagree": 0, "too_close_to_tell": 1}, "mean_difference": 0.00333, "mean_absolute_difference_as_percent_of_the_mean_size": 7.3, "mean_absolute_difference_in_changes_between_members_as_percent_of_their_mean_size": 32.0}, "B2GP-PLYP-D3(BJ) against ωB97M-V": {"on_each_member's_sign": {"agree": 6, "disagree": 0}, "on_each_pair's_order": {"agree": 15, "disagree": 0}, "mean_difference": 0.118, "mean_absolute_difference_as_percent_of_the_mean_size": 4.6, "mean_absolute_difference_in_changes_between_members_as_percent_of_their_mean_size": 15.4}, "CCSD(T) against ωB97M-V": {"on_each_member's_sign": {"agree": 6, "disagree": 0}, "on_each_pair's_order": {"agree": 15, "disagree": 0}, "mean_difference": 0.11, "mean_absolute_difference_as_percent_of_the_mean_size": 4.9, "mean_absolute_difference_in_changes_between_members_as_percent_of_their_mean_size": 20.0}}}, {"quantity": "the threshold at 0 K of dissociative ionisation, in eV", "methods_and_checks": ["A threshold is the least energy that an electron has to bring for the parts at rest, with no barrier or resonance calculated, and a negative one means that the step gives out energy. Single points in PySCF, in a triple-zeta basis with diffuse functions (quadruple zeta for CCSD(T)), on ωB97X-D3(BJ) structures, with a shared spin–orbit shift and, unless the value is vertical, zero-point energy. A member may never have been made. Each ion has the lowest form that any start reached. Other isomers weren't searched for, and may lie lower. The check that follows covers only the members that are marked as within it. On 16 measured thresholds of dissociative ionisation (of halomethanes, three hydrides and three carbonyls), ωB97M-V is off by a mean of 0.25 eV (2.1%), which passes the limit of 3% that was set beforehand, as do its trends."], "members": [{"member": "e⁻ + Ti(iPr)Cl3 → TiCl3⁺ + iPr + 2 e⁻", "ωB97M-V": 11.06, "PBE0-D3(BJ)": 10.9, "r²SCAN-D4": 10.71, "B2GP-PLYP-D3(BJ)": 10.94, "CCSD(T)": 11.12}, {"member": "e⁻ + Zr(iPr)Cl3 → ZrCl3⁺ + iPr + 2 e⁻", "ωB97M-V": 10.54, "PBE0-D3(BJ)": 10.41, "r²SCAN-D4": 10.26, "B2GP-PLYP-D3(BJ)": 10.57, "CCSD(T)": 10.63}, {"member": "e⁻ + Hf(iPr)Cl3 → HfCl3⁺ + iPr + 2 e⁻", "ωB97M-V": 10.82, "PBE0-D3(BJ)": 10.68, "r²SCAN-D4": 10.59, "B2GP-PLYP-D3(BJ)": 10.83, "CCSD(T)": 10.85}, {"member": "e⁻ + Si(iPr)Cl3 → SiCl3⁺ + iPr + 2 e⁻", "ωB97M-V": 11.55, "PBE0-D3(BJ)": 11.49, "r²SCAN-D4": 11.31, "B2GP-PLYP-D3(BJ)": 11.52, "CCSD(T)": 11.63}, {"member": "e⁻ + Ge(iPr)Cl3 → GeCl3⁺ + iPr + 2 e⁻", "ωB97M-V": 11.63, "PBE0-D3(BJ)": 11.54, "r²SCAN-D4": 11.42, "B2GP-PLYP-D3(BJ)": 11.65, "CCSD(T)": 11.73}], "agreement": {"margin": 0.05, "all methods": {"on_each_member's_sign": {"agree": 5, "disagree": 0}, "on_each_pair's_order": {"agree": 9, "disagree": 0, "too_close_to_tell": 1}}, "PBE0-D3(BJ) against ωB97M-V": {"on_each_member's_sign": {"agree": 5, "disagree": 0}, "on_each_pair's_order": {"agree": 9, "disagree": 0, "too_close_to_tell": 1}, "mean_difference": -0.116, "mean_absolute_difference_as_percent_of_the_mean_size": 1.0, "mean_absolute_difference_in_changes_between_members_as_percent_of_their_mean_size": 8.6}, "r²SCAN-D4 against ωB97M-V": {"on_each_member's_sign": {"agree": 5, "disagree": 0}, "on_each_pair's_order": {"agree": 10, "disagree": 0}, "mean_difference": -0.262, "mean_absolute_difference_as_percent_of_the_mean_size": 2.4, "mean_absolute_difference_in_changes_between_members_as_percent_of_their_mean_size": 11.3}, "B2GP-PLYP-D3(BJ) against ωB97M-V": {"on_each_member's_sign": {"agree": 5, "disagree": 0}, "on_each_pair's_order": {"agree": 10, "disagree": 0}, "mean_difference": -0.018, "mean_absolute_difference_as_percent_of_the_mean_size": 0.4, "mean_absolute_difference_in_changes_between_members_as_percent_of_their_mean_size": 12.0}, "CCSD(T) against ωB97M-V": {"on_each_member's_sign": {"agree": 5, "disagree": 0}, "on_each_pair's_order": {"agree": 10, "disagree": 0}, "mean_difference": 0.072, "mean_absolute_difference_as_percent_of_the_mean_size": 0.6, "mean_absolute_difference_in_changes_between_members_as_percent_of_their_mean_size": 5.8}}}, {"quantity": "the threshold at 0 K of dissociative attachment, with the electron on what remains, in eV", "methods_and_checks": ["A threshold is the least energy that an electron has to bring for the parts at rest, with no barrier or resonance calculated, and a negative one means that the step gives out energy. Single points in PySCF, in a triple-zeta basis with diffuse functions (quadruple zeta for CCSD(T)), on ωB97X-D3(BJ) structures, with a shared spin–orbit shift and, unless the value is vertical, zero-point energy. A member may never have been made. Each ion has the lowest form that any start reached. Other isomers weren't searched for, and may lie lower. Thresholds of attachment aren't checked against measurements."], "members": [{"member": "e⁻ + Ti(iPr)Cl3 → TiCl3⁻ + iPr", "note": "ωB97M-V is 0.61 eV from CCSD(T) for this value, so the main value is unsure. CCSD(T) is unsure, since its triples move it by 0.82 eV for this value.", "ωB97M-V": -0.3, "PBE0-D3(BJ)": -0.11, "r²SCAN-D4": 0.21, "B2GP-PLYP-D3(BJ)": 0.18, "CCSD(T)": 0.31}, {"member": "e⁻ + Zr(iPr)Cl3 → ZrCl3⁻ + iPr", "note": "The methods disagree on the spin of ZrCl3⁻: the triplet is lower in PBE0-D3(BJ), by up to 0.02 eV. The relaxed ZrCl3⁻ is taken as the singlet in every method. In the reference determinant of B2GP-PLYP-D3(BJ), ZrCl3⁻ is a mixture of spins (⟨S²⟩ is 0.62, against 0.00 for a pure singlet), which makes B2GP-PLYP-D3(BJ) less sure.", "ωB97M-V": 1.23, "PBE0-D3(BJ)": 1.31, "r²SCAN-D4": 1.21, "B2GP-PLYP-D3(BJ)": 1.45, "CCSD(T)": 1.3}, {"member": "e⁻ + Hf(iPr)Cl3 → HfCl3⁻ + iPr", "ωB97M-V": 1.7, "PBE0-D3(BJ)": 1.73, "r²SCAN-D4": 1.71, "B2GP-PLYP-D3(BJ)": 1.75, "CCSD(T)": 1.6}, {"member": "e⁻ + Si(iPr)Cl3 → SiCl3⁻ + iPr", "ωB97M-V": 0.77, "PBE0-D3(BJ)": 0.74, "r²SCAN-D4": 0.64, "B2GP-PLYP-D3(BJ)": 0.84, "CCSD(T)": 0.89}, {"member": "e⁻ + Ge(iPr)Cl3 → GeCl3⁻ + iPr", "ωB97M-V": -0.73, "PBE0-D3(BJ)": -0.73, "r²SCAN-D4": -0.89, "B2GP-PLYP-D3(BJ)": -0.62, "CCSD(T)": -0.55}], "agreement": {"margin": 0.05, "all methods": {"on_each_member's_sign": {"agree": 4, "disagree": 1}, "on_each_pair's_order": {"agree": 10, "disagree": 0}}, "PBE0-D3(BJ) against ωB97M-V": {"on_each_member's_sign": {"agree": 5, "disagree": 0}, "on_each_pair's_order": {"agree": 10, "disagree": 0}, "mean_difference": 0.054, "mean_absolute_difference_as_percent_of_the_mean_size": 7.0, "mean_absolute_difference_in_changes_between_members_as_percent_of_their_mean_size": 8.1}, "r²SCAN-D4 against ωB97M-V": {"on_each_member's_sign": {"agree": 4, "disagree": 1}, "on_each_pair's_order": {"agree": 10, "disagree": 0}, "mean_difference": 0.042, "mean_absolute_difference_as_percent_of_the_mean_size": 17.5, "mean_absolute_difference_in_changes_between_members_as_percent_of_their_mean_size": 23.2}, "B2GP-PLYP-D3(BJ) against ωB97M-V": {"on_each_member's_sign": {"agree": 4, "disagree": 1}, "on_each_pair's_order": {"agree": 10, "disagree": 0}, "mean_difference": 0.186, "mean_absolute_difference_as_percent_of_the_mean_size": 19.7, "mean_absolute_difference_in_changes_between_members_as_percent_of_their_mean_size": 15.8}, "CCSD(T) against ωB97M-V": {"on_each_member's_sign": {"agree": 4, "disagree": 1}, "on_each_pair's_order": {"agree": 10, "disagree": 0}, "mean_difference": 0.176, "mean_absolute_difference_as_percent_of_the_mean_size": 22.8, "mean_absolute_difference_in_changes_between_members_as_percent_of_their_mean_size": 23.9}}}]}